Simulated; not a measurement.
{"formula": "SrPd2P3", "space_group": "P2_1/c", "property": "electric field gradients and quadrupole couplings", "method": {"name": "r²SCAN", "program": "dft", "known_error": "In our tests on 74 crystals, 83 quadrupole couplings of various elements lay typically 10% from the measured ones, and within 25% four times in five, though small ones can be far off."}, "notes": ["The gradients are for atoms at rest. Vzz is the tensor's principal value of largest size. A coupling is the size of eQVzz/h, for the isotope's tabulated quadrupole moment Q (Stone, IAEA, INDC(NDS)-0833, 2021). A site's number counts its element's sites in the structure's order."], "caution": "Some of these results are doubtful; see the notes after them.", "structure": {"cell": {"a": 8.376, "b": 5.819, "c": 11.059, "beta": 104.95}, "sites": [["Sr", "4e", 0.2392, 0.0782, 0.3582], ["Pd", "2a", 0, 0, 0], ["Pd", "2b", 0.5, 0, 0], ["Pd", "4e", 0.3338, 0.5219, 0.1654], ["P", "4e", 0.0654, 0.1189, 0.575], ["P", "4e", 0.2719, 0.6097, 0.586], ["P", "4e", 0.447, 0.1596, 0.178]], "relaxed_in": "r²SCAN", "starting_structure": "a guess, made by putting other elements into a known structure and scaling its cell"}, "values": {"sites": {"Sr": {"Vzz_1e21_V_per_m2": -8.94, "asymmetry": 0.45, "Vzz_axis": "towards a neighbouring P", "isotope": "87Sr", "quadrupole_coupling_size_MHz": 65.9, "highest_NQR_line_MHz": 10.8}, "Pd1": {"Vzz_1e21_V_per_m2": null}, "Pd2": {"Vzz_1e21_V_per_m2": null}, "Pd3": {"Vzz_1e21_V_per_m2": null}, "P1": {"Vzz_1e21_V_per_m2": 6.38, "asymmetry": 0.74}, "P2": {"Vzz_1e21_V_per_m2": -3.8, "asymmetry": 0.96}, "P3": {"Vzz_1e21_V_per_m2": 4.93, "asymmetry": 0.25}}}, "ground_state": {"method": "r²SCAN", "program": "dft", "energy_above_hull_meV_per_atom": 22, "magnetic_order": "none"}, "notes_on_the_results": {"notes": ["In 10²¹ V/m², Vzz comes out as +8.59 (asymmetry 0.19) at Pd1, +12.0 (asymmetry 0.50) at Pd2 and +9.29 (asymmetry 0.15) at Pd3. That isn't given as a value, since it's what is left of large parts that cancel, on which our codes have disagreed.", "Where the asymmetry is near 1, Vzz's sign and axis say little.", "The remaining notes are on the crystal's structure and ground state.", "In r²SCAN, a gap as narrow as this crystal's is often half the real one, or less."]}, "run_times": {"this_property": ["r²SCAN single point with electric field gradients (24 atoms, 80 k-points): 17 s on 16 vCPUs (Intel Xeon)."]}}